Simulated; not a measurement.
{"material": "CaAu₅ on GaN(10-10)", "family": "contacts to nitride semiconductors", "design": {"semiconductor": "GaN", "face": "(10-10)", "contact": "CaAu5"}, "name": "CaAu₅ on GaN(10-10)", "semiconductor": "GaN", "semiconductor_face": "(10-10)", "contact": "CaAu5", "contact_structure": "relaxed from COD 1510549", "contact_space_group": "F-43m", "spin": "none, so any magnetic order is left out", "terminating_element": null, "segregated_element": null, "method": "Periodic cells of alternating semiconductor and contact, each with two interfaces and its own orientation of the contact, which takes the strain. The learned potential PET-MAD chose each cell's endings and arrangement. Our DFT code then relaxed all but the semiconductor's middle in r²SCAN (PAW, 480 eV). A barrier joins r²SCAN's Fermi level to the bulk's HSE06 band edges through the electrostatic potential in that middle, with spin–orbit coupling in the valence edge. It and the interface energy are means of the cell's two interfaces. The interface energy is against the bulk semiconductor and the strained contact, whose strain energy is the learned potential's, at the chemical potentials given, which are in the middle of any range that is left free, and against the pure element for any added atoms. That with no reservoir has each cell at the potentials that favour it least, of those that the two crystals allow. A relaxation has settled once its forces are under 0.12 eV/Å and the next step promises under 0.03 eV, or once they are under 0.35 eV/Å and two steps have gained under 0.03 eV.", "check_against_measurements": {"summary": "This method failed its comparison with measurements on such contacts. Against published electron barriers of 13 contacts on GaN and AlN, it was 1.16 eV off (root mean square), though studies of n-type and p-type layers differ by more than that among themselves. Within one study, the difference between two contacts was 1.00 eV off, which is worse than the 0.42 eV of predicting none. AlGaN₂, BN, most compounds and interface energies are unchecked. That comparison came before the search was made to favour stoichiometric faces, and a rerun of most of its cases was still worse than predicting none. The calculated gaps of GaN and AlN are 3.15 and 5.61 eV, against a measured 3.43 (Liu et al., MRS Proceedings) and 6.02 (Physical Review B 82, 075208, 2010). So these values are this method's, and aren't known to be a real contact's.", "properties": {}}, "notes": ["with one cell, the barrier is that of the arrangement found, and another search could give a different one", "every interface is clean and at 0 K; the search lets the outer 3 to 4 Å of each crystal mix, which for a reactive metal can take up most or all of the contact, as that may be only 11 Å thick", "the search is short and can miss the lowest arrangement, and the barriers have no image lowering or band bending", "the k-mesh is shifted to leave out the zone's centre, so states at a band's very edge aren't sampled; a negative barrier means that the Fermi level lies in the band, and its size is rough", "VASP supplied the band edges' small steps from the k-mesh to the true extrema, and the spin–orbit shift", "in choosing the cells, any more or less N than a stoichiometric face has was priced at whichever end of the semiconductor's range of chemical potentials favours it least"], "electron_barrier_eV": 0.76, "hole_barrier_eV": 2.4, "hse06_band_gap_eV": 3.15, "interface_energy_J_per_m2": 0.44, "interface_energy_with_no_reservoir_J_per_m2": 1.21, "values_are": "means over the cells", "cells_without_a_result": 0, "barrier_standard_error_eV": 0.27, "barrier_standard_error_is": "from the 0.27 eV by which such a contact's cells usually scatter", "chemical_potentials_against_the_elements_eV": {"Ga": -0.65, "N": -0.65, "Ca": -1.34, "Au": -0.27}, "cells": [{"contact_face": "(111)", "contact_strains_percent": [0.2, -5.8], "area_angstrom2": 49.7, "formula": "Au32Ca10Ga48N48", "electron_barrier_eV": 0.76, "hole_barrier_eV": 2.4, "interface_energy_J_per_m2": 0.44, "rough_electron_barriers_at_the_semiconductors_upper_and_lower_faces_from_the_field_in_its_middle_eV": [0.82, 0.69], "k_mesh": [6, 4, 1], "largest_force_eV_per_angstrom": 0.116, "relaxation_settled": true, "thickest_mixed_layer_angstrom": 0.0, "contact_atoms": 42, "contact_atoms_over_3.6_angstrom_from_the_semiconductors": 30, "structure_from_the_learned_potential": {"lattice_angstrom": [[0.0, 5.194, 0.0], [-9.565, 0.0, 0.0], [-2.559, -2.27, 39.245]], "species": ["Au", "Au", "Au", "Au", "Au", "Au", "Au", "Au", "Au", "Au", "Ca", "Ca", "Ca", "Ga", "Ga", "N", "N", "N", "Ga", "N", "N", "N", "Ga", "Ga", "Ga", "Ga", "Ga", "Ga", "N", "N", "N", "N", "N", "N", "Ga", "Ga", "Ga", "Ga", "N", "Ga", "N", "Ga", "N", "Ga", "N", "Ga", "N", "Ga", "N", "Ga", "N", "Ga", "N", "Ga", "N", "Ga", "N", "Ga", "N", "Ga", "N", "Ga", "N", "Ga", "N", "Ga", "N", "Ga", "N", "Ga", "N", "Ga", "N", "Ga", "N", "Ga", "N", "Ga", "N", "Ga", "N", "Ga", "N", "Ga", "N", "Ga", "Ga", "Ga", "N", "N", "N", "N", "N", "N", "Ga", "Ga", "Ga", "Ga", "Ga", "Ga", "N", "N", "N", "N", "N", "Ga", "N", "Ga", "Ga", "Ca", "Ca", "Ca", "Au", "Au", "Au", "Au", "Au", "Au", "Au", "Au", "Au", "Au", "Au", "Au", "Ca", "Ca", "Au", "Au", "Au", "Au", "Au", "Au", "Au", "Au", "Au", "Au", "Ca", "Ca"], "cartesian_positions_angstrom": [[-4.269, 4.97, -15.691], [-9.272, 0.347, -15.464], [-6.716, 1.478, -15.25], [-1.909, 3.824, -14.885], [-8.955, 2.912, -14.834], [-4.21, 2.405, -14.719], [-6.491, 4.119, -14.055], [-4.422, 0.272, -12.8], [-8.408, 0.39, -12.766], [-1.623, 0.404, -12.702], [-3.172, 2.916, -11.97], [-9.565, 2.98, -11.949], [-6.36, 2.305, -11.888], [-4.755, 5.125, -10.225], [-7.999, 5.148, -10.222], [-7.968, 3.175, -10.147], [-4.783, 3.156, -10.148], [-1.593, 3.205, -10.133], [-1.597, 5.179, -10.119], [-6.376, 0.623, -9.31], [-3.197, 0.618, -9.219], [0.002, 0.622, -9.212], [-9.557, 2.578, -9.131], [-3.195, 2.575, -9.133], [-6.378, 2.6, -9.127], [-6.377, 5.194, -7.395], [-3.191, 5.182, -7.354], [-9.564, 5.183, -7.353], [-3.189, 3.228, -7.332], [0.0, 3.229, -7.33], [-6.377, 3.237, -7.335], [-4.791, 0.637, -6.462], [-7.963, 0.638, -6.462], [-1.596, 0.632, -6.447], [-1.594, 2.587, -6.414], [-7.971, 2.592, -6.414], [-4.782, 2.592, -6.415], [-4.785, 0.001, -4.597], [-4.783, 3.24, -4.598], [-1.594, -0.001, -4.59], [-1.595, 3.239, -4.596], [-7.968, 0.001, -4.597], [-7.971, 3.24, -4.597], [-6.377, 2.599, -3.682], [-6.377, 0.642, -3.682], [-3.188, 2.599, -3.682], [-3.188, 0.642, -3.682], [0.0, 2.599, -3.682], [0.0, 0.642, -3.682], [-3.188, 0.002, -1.841], [-3.188, 3.239, -1.841], [0.0, 0.002, -1.841], [0.0, 3.239, -1.841], [-6.377, 0.002, -1.841], [-6.377, 3.239, -1.841], [-4.783, 2.599, -0.92], [-4.783, 0.642, -0.92], [-1.594, 2.599, -0.92], [-1.594, 0.642, -0.92], [-7.971, 2.599, -0.92], [-7.971, 0.642, -0.92], [-1.594, 0.002, 0.92], [-1.594, 3.239, 0.92], [-7.971, 0.002, 0.92], [-7.971, 3.239, 0.92], [-4.783, 0.002, 0.92], [-4.783, 3.239, 0.92], [-3.188, 2.599, 1.841], [-3.188, 0.642, 1.841], [0.0, 2.599, 1.841], [0.0, 0.642, 1.841], [-6.377, 2.599, 1.841], [-6.377, 0.642, 1.841], [0.0, 0.002, 3.682], [0.0, 3.239, 3.682], [-6.377, 0.002, 3.682], [-6.377, 3.239, 3.682], [-3.188, 0.002, 3.682], [-3.188, 3.239, 3.682], [-1.594, 2.6, 4.597], [-1.595, 0.644, 4.598], [-7.971, 2.6, 4.595], [-7.971, 0.646, 4.596], [-4.782, 2.6, 4.595], [-4.783, 0.645, 4.597], [-7.972, 5.196, 6.42], [-1.595, 5.194, 6.423], [-4.779, 5.197, 6.421], [-4.781, 3.242, 6.448], [-7.97, 3.242, 6.449], [-1.595, 3.239, 6.453], [0.0, 0.644, 7.339], [-6.376, 0.648, 7.336], [-3.188, 0.642, 7.345], [-6.374, 2.604, 7.357], [0.002, 2.599, 7.362], [-3.19, 2.598, 7.365], [-0.003, 5.197, 9.149], [-6.374, 5.209, 9.143], [-3.184, 5.196, 9.159], [-6.372, 3.249, 9.222], [0.006, 3.236, 9.225], [-3.196, 3.236, 9.226], [-7.973, 0.615, 10.151], [-1.593, 0.594, 10.155], [-7.962, 2.594, 10.16], [-4.779, 0.614, 10.163], [-1.595, 2.581, 10.167], [-4.785, 2.593, 10.169], [-9.55, 0.276, 12.016], [-6.378, 0.242, 11.986], [-3.198, 0.314, 12.052], [-1.612, 2.937, 12.639], [-7.879, 2.899, 12.711], [-4.849, 2.89, 12.751], [-7.857, 0.86, 14.616], [-1.433, 0.965, 14.704], [-5.034, 0.833, 14.651], [-0.054, 3.662, 14.817], [-3.088, 3.836, 14.799], [-3.255, 1.766, 16.73], [-7.804, 4.326, 16.791], [-4.827, 4.334, 16.858], [-9.4, 1.773, 16.878], [-1.565, 4.367, 17.537], [-6.326, 1.754, 17.522], [-3.876, 0.366, 19.364], [-8.793, 3.16, 19.367], [-4.014, 2.966, 19.36], [-8.694, 0.561, 19.356], [-1.555, 1.778, 19.29], [-6.324, 4.377, 19.313], [-1.574, 4.368, 21.056], [-6.252, 1.732, 20.966], [-3.078, 1.658, 21.741], [-7.758, 4.505, 21.698], [-9.519, 1.824, 22.079], [-4.667, 4.339, 22.221]]}, "structure_relaxed_in_r2scan": {"lattice_angstrom": [[0.0, 5.194, 0.0], [-9.565, 0.0, 0.0], [-2.624, -2.185, 39.195]], "species": ["Au", "Au", "Au", "Au", "Au", "Au", "Au", "Au", "Au", "Au", "Ca", "Ca", "Ca", "Ga", "Ga", "N", "N", "N", "Ga", "N", "N", "N", "Ga", "Ga", "Ga", "Ga", "Ga", "Ga", "N", "N", "N", "N", "N", "N", "Ga", "Ga", "Ga", "Ga", "N", "Ga", "N", "Ga", "N", "Ga", "N", "Ga", "N", "Ga", "N", "Ga", "N", "Ga", "N", "Ga", "N", "Ga", "N", "Ga", "N", "Ga", "N", "Ga", "N", "Ga", "N", "Ga", "N", "Ga", "N", "Ga", "N", "Ga", "N", "Ga", "N", "Ga", "N", "Ga", "N", "Ga", "N", "Ga", "N", "Ga", "N", "Ga", "Ga", "Ga", "N", "N", "N", "N", "N", "N", "Ga", "Ga", "Ga", "Ga", "Ga", "Ga", "N", "N", "N", "N", "N", "Ga", "N", "Ga", "Ga", "Ca", "Ca", "Ca", "Au", "Au", "Au", "Au", "Au", "Au", "Au", "Au", "Au", "Au", "Au", "Au", "Ca", "Ca", "Au", "Au", "Au", "Au", "Au", "Au", "Au", "Au", "Au", "Au", "Ca", "Ca"], "cartesian_positions_angstrom": [[-4.232, 4.916, -15.636], [-9.199, 0.138, -15.432], [-6.696, 1.369, -15.31], [-1.879, 3.733, -14.774], [-8.973, 2.706, -14.825], [-4.213, 2.353, -14.75], [-6.519, 4.02, -14.114], [-4.509, 0.32, -12.767], [-8.33, 0.46, -12.752], [-1.618, 0.414, -12.68], [-3.188, 2.95, -11.992], [-9.566, 3.043, -11.973], [-6.368, 2.371, -11.841], [-4.767, 5.162, -10.223], [-7.996, 5.189, -10.229], [-7.97, 3.215, -10.135], [-4.786, 3.195, -10.129], [-1.597, 3.224, -10.137], [-1.603, 5.197, -10.134], [-6.38, 0.659, -9.287], [-3.198, 0.636, -9.214], [-0.005, 0.64, -9.211], [-9.562, 2.596, -9.146], [-3.194, 2.593, -9.143], [-6.382, 2.634, -9.112], [-6.38, 5.215, -7.4], [-3.192, 5.196, -7.365], [-9.567, 5.197, -7.367], [-3.188, 3.244, -7.327], [-0.002, 3.244, -7.328], [-6.379, 3.261, -7.313], [-4.791, 0.649, -6.456], [-7.967, 0.649, -6.456], [-1.597, 0.643, -6.443], [-1.595, 2.597, -6.42], [-7.977, 2.604, -6.418], [-4.78, 2.603, -6.418], [-4.785, 0.005, -4.604], [-4.782, 3.243, -4.592], [-1.594, 0.002, -4.599], [-1.594, 3.242, -4.592], [-7.969, 0.005, -4.604], [-7.972, 3.244, -4.591], [-6.377, 2.599, -3.682], [-6.377, 0.642, -3.682], [-3.188, 2.599, -3.682], [-3.188, 0.642, -3.682], [0.0, 2.599, -3.682], [0.0, 0.642, -3.682], [-3.188, 0.002, -1.841], [-3.188, 3.239, -1.841], [0.0, 0.002, -1.841], [0.0, 3.239, -1.841], [-6.377, 0.002, -1.841], [-6.377, 3.239, -1.841], [-4.783, 2.599, -0.92], [-4.783, 0.642, -0.92], [-1.594, 2.599, -0.92], [-1.594, 0.642, -0.92], [-7.971, 2.599, -0.92], [-7.971, 0.642, -0.92], [-1.594, 0.002, 0.92], [-1.594, 3.239, 0.92], [-7.971, 0.002, 0.92], [-7.971, 3.239, 0.92], [-4.783, 0.002, 0.92], [-4.783, 3.239, 0.92], [-3.188, 2.599, 1.841], [-3.188, 0.642, 1.841], [0.0, 2.599, 1.841], [0.0, 0.642, 1.841], [-6.377, 2.599, 1.841], [-6.377, 0.642, 1.841], [0.0, 0.002, 3.682], [0.0, 3.239, 3.682], [-6.377, 0.002, 3.682], [-6.377, 3.239, 3.682], [-3.188, 0.002, 3.682], [-3.188, 3.239, 3.682], [-1.595, 2.599, 4.604], [-1.595, 0.643, 4.595], [-7.971, 2.6, 4.602], [-7.971, 0.644, 4.594], [-4.783, 2.599, 4.601], [-4.782, 0.644, 4.594], [-7.971, 5.195, 6.425], [-1.597, 5.192, 6.428], [-4.779, 5.194, 6.426], [-4.782, 3.24, 6.445], [-7.969, 3.24, 6.448], [-1.596, 3.237, 6.452], [-0.0, 0.643, 7.331], [-6.375, 0.649, 7.331], [-3.19, 0.641, 7.342], [-6.373, 2.603, 7.369], [0.002, 2.596, 7.37], [-3.192, 2.595, 7.373], [-0.004, 5.193, 9.15], [-6.374, 5.209, 9.148], [-3.186, 5.19, 9.169], [-6.369, 3.247, 9.225], [0.005, 3.232, 9.222], [-3.198, 3.231, 9.223], [-7.974, 0.619, 10.14], [-1.594, 0.599, 10.145], [-7.963, 2.593, 10.169], [-4.78, 0.622, 10.162], [-1.597, 2.578, 10.167], [-4.784, 2.595, 10.185], [-9.555, 0.268, 12.01], [-6.388, 0.226, 11.984], [-3.2, 0.363, 12.063], [-1.632, 2.961, 12.634], [-7.878, 2.892, 12.7], [-4.849, 2.896, 12.771], [-7.904, 0.82, 14.595], [-1.328, 1.021, 14.709], [-5.087, 0.783, 14.64], [-0.075, 3.644, 14.816], [-3.026, 3.976, 14.795], [-3.254, 1.794, 16.653], [-7.841, 4.329, 16.8], [-4.774, 4.318, 16.86], [-9.344, 1.83, 16.911], [-1.562, 4.372, 17.516], [-6.304, 1.746, 17.466], [-3.884, 0.308, 19.359], [-8.912, 3.27, 19.392], [-4.061, 2.902, 19.304], [-8.613, 0.666, 19.348], [-1.577, 1.731, 19.187], [-6.348, 4.354, 19.24], [-1.635, 4.348, 20.938], [-6.224, 1.738, 20.983], [-3.091, 1.649, 21.682], [-7.698, 4.511, 21.655], [-9.546, 1.787, 22.028], [-4.641, 4.334, 22.251]]}}], "notes_on_the_results": {"notes": ["the search could add or remove atoms at the chemical potentials given, as if from a reservoir, and the interface energy includes what that gained; had the two crystals been their only source, with pure elements left over, the same cells would give 1.21 J/m², or less if those elements reacted in turn"]}, "run_times": ["structure search with the learned potential PET-MAD (138 atoms): 847 s on 16 vCPUs (AMD EPYC).", "r²SCAN relaxation in our DFT code (138 atoms): 304 s on 16 vCPUs (Intel Xeon).", "r²SCAN single point in our DFT code (138 atoms): 1,882 s on 16 vCPUs (Intel Xeon)."]}